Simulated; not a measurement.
{"material": "amorphous Si₃₉Sb₁₉Se₃₁Te₁₁", "nominal_atomic_percent": {"Sb": 19.0, "Se": 31.0, "Si": 39.0, "Te": 11.0}, "how_its_cells_were_made": "A learned potential (a NEP) cooled 6 melts of about 100 atoms (starting temperature 1200 K) at 0.7 K/ps, under 0.3 GPa, and another, PET-MAD, annealed them. VASP, in r²SCAN+rVV10 without spin, then relaxed each glass's atoms and volume at 0 K. The melts were cooled under a load, which was chosen to bring six trial glasses near their measured densities. So fast a quench leaves more disorder than a real glass has, and the composition may really crystallise or unmix.", "cells": 6, "density": {"method": "The volume that VASP's r²SCAN+rVV10 gave after the learned potential's quench.", "known_error": "It was about 4% under the measured density in 32 chalcogenide glasses and films.", "g_per_cm3": 4.14}, "thermal_conductivity": {"method": "Calculated by the harmonic theory of Allen and Feldman, in r²SCAN+rVV10 without spin, by our plane-wave PAW DFT code. That relaxed each cell's atoms again at its volume, to 0.003 eV/Å, and found its force constants by perturbation theory, at 300 eV and Γ. They were interpolated to 4×4×4 wavevectors, with the long-ranged forces of the Born charges. Those forces are left out in cell 6, where the filled and empty levels at that k-point, which may be a defect's, lie within 0.5 eV, and the levels there are smeared by 0.05 eV. A mode's diffusivity sums its couplings to the others by the heat flux, and we gave that sum's delta function a Gaussian's standard deviation of 0.47 to 0.5 meV, which is four spacings of the lower half of the modes. The modes have Bose–Einstein statistics, and the structure is frozen at every temperature. Anharmonicity, the long free paths of sound waves, any electrons' heat and a film's interfaces are left out.", "known_error": "It usually reads low, and it failed its check on changes. For about 35 chalcogenide glasses and films at room temperature, it gave a median of about 0.75 of the measured value, and 0.6 to 1.15 for eight in ten. Most bulk selenides read about 0.7, as did Ge₂Sb₂Te₅, the best-measured film, while one laboratory's films and two Te-rich glasses mostly read high. It followed the changes among bulk Ge–Ga–Se glasses, but among like tellurides it did worse than assuming none. Other temperatures are unchecked, and many such glasses soften or crystallise below 600 K.", "numerical_tests": "In tests on about ten chalcogenide cells, another k-point moved the value at 300 K by up to 4%, and the recommended 500 eV by about 1% at most. Leaving out the Born charges' forces lowered it by 2 to 6%. VASP's force constants, with our own sum, gave 7% more in one cell. Twice the atoms moved GeSe₂'s by −1 ± 3%.", "at_300_k_w_per_m_k": 0.155, "its_standard_error_over_the_cells": 0.005, "by_cell_at_300_k_w_per_m_k": {"1": 0.136, "2": 0.167, "3": 0.165, "4": 0.153, "5": 0.166, "6": 0.145}, "thermal_diffusivity_at_300_k_mm2_per_s": 0.121, "by_temperature_w_per_m_k": {"100 K": 0.134, "150 K": 0.145, "200 K": 0.15, "250 K": 0.153, "300 K": 0.155, "400 K": 0.157, "500 K": 0.158, "600 K": 0.159}}, "minimum_thermal_conductivity": {"method": "Cahill and Pohl's formula, for comparison, with the speeds of sound from Voigt's averages of VASP's r²SCAN+rVV10 elastic constants. For those a learned potential proposed how the ions follow a strain.", "known_error": "It reads high. For about 35 chalcogenides, the value at 300 K was a median 1.3 times the measured one, and 1.1 to 2.1 for eight in ten. Such cells' Young's moduli average about 14% under the measured ones, so the speeds are probably a little low.", "longitudinal_and_transverse_speeds_km_per_s": [2.99, 1.71], "at_300_k_w_per_m_k": 0.37, "at_high_temperature_w_per_m_k": 0.38}, "thermodynamics": {"method": "Our harmonic sums over the same r²SCAN+rVV10 modes of our DFT code, at constant volume.", "known_error": "They weren't checked against measurements. They leave out anharmonicity, expansion, the glass transition and the configurational entropy.", "heat_capacity_j_per_g_k": {"100 K": 0.201, "150 K": 0.248, "200 K": 0.278, "250 K": 0.297, "300 K": 0.309, "400 K": 0.323, "500 K": 0.33, "600 K": 0.334}, "vibrational_entropy_at_300_k_j_per_k_and_mole_of_atoms": 35.2, "zero_point_energy_mev_per_atom": 37.2}, "vibrations": {"method": "Our sums over the same harmonic r²SCAN+rVV10 modes and Allen–Feldman diffusivities of our DFT code, with the cells pooled. A participation ratio is 1 where all atoms share a mode's energy equally.", "known_error": "They weren't checked against measurements. In four cells of various glasses, VASP's wavenumbers agreed within about 5 cm⁻¹ (root mean square). So small a cell describes the lowest band poorly, and overstates a localised mode's participation ratio.", "columns": ["per cent of the modes", "their mean diffusivity in mm²/s", "per cent of the conductivity at 300 K", "their mean participation ratio at Γ", "per cent of the infrared intensity at Γ, by the Born charges of cells 1, 2, 3, 4 and 5"], "by_wavenumber_per_cm": {"0 to 50": [11.6, 0.337, 35.5, 0.29, 1.9], "50 to 100": [23.5, 0.184, 39.3, 0.35, 6.2], "100 to 150": [16.4, 0.093, 13.5, 0.29, 6.7], "150 to 200": [10.2, 0.047, 4.2, 0.17, 6.7], "200 to 250": [5.2, 0.026, 1.1, 0.14, 6.0], "250 to 300": [3.9, 0.015, 0.4, 0.1, 7.1], "300 to 350": [6.7, 0.027, 1.3, 0.09, 20.0], "350 to 400": [7.7, 0.042, 2.3, 0.12, 23.1], "400 to 450": [7.5, 0.031, 1.5, 0.11, 14.9], "450 to 500": [6.0, 0.02, 0.7, 0.08, 6.8], "500 to 550": [1.5, 0.005, 0.0, 0.04, 0.7]}}, "dielectric_response": {"method": "Perturbation theory in r²SCAN+rVV10 by our DFT code, on one shifted k-point, with the ions' part from the harmonic modes at Γ. One soft mode can dominate that part in a cell, so these are medians over cells 1, 2, 3, 4 and 5.", "known_error": "These weren't checked against measurements, and defect levels in a quenched cell's gap can inflate them. In 99 chalcogenide cells the electronic constant was a median 6% above that of a method in VASP, and the static one 9%. In cells 1, 2, 3, 4 and 5, the program warned that the k-points may be too few for this response.", "electronic_dielectric_constant": 11.0, "static_dielectric_constant": 16.6, "mean_born_charges_e": {"Sb": 0.82, "Se": -1.63, "Si": 1.25, "Te": -1.25}}, "run_times": ["r²SCAN+rVV10 relaxation, perturbation theory with a field and Allen–Feldman sums in our DFT code, 5 runs (97 to 103 atoms): 691 to 847 s each on 16 vCPUs (AMD EPYC).", "r²SCAN+rVV10 relaxation, perturbation theory and Allen–Feldman sums in our DFT code (103 atoms): 818 s on 16 vCPUs (AMD EPYC)."]}